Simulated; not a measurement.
{"formula": "TlInSe2", "space_group": "I4/mcm", "property": "the band gap in LAK, TASK, mTASK or HLE17, semilocal stand-ins for a hybrid", "method": {"name": "a meta-GGA made for gaps, starting from the crystal as relaxed in r²SCAN+rVV10", "program": "VASP 6.6.1", "settings": {"functional": "mTASK"}, "run_in": "mTASK", "in_general": "Each meta-GGA is self-consistent on the ground state's structure and magnetic order, without spin–orbit coupling. In our tests against measured gaps, mean errors for s–p semiconductors and wide-gap insulators were: TASK +0.1 and −0.5 eV, mTASK +0.4 and +0.5, LAK −0.2 and −2.4, HLE17 −0.3 and −1.7, and r²SCAN −0.6 and −2.5. All were low for oxides with empty d shells, and TASK averaged −0.7 in oxides and fluorides. VASP gives the levels, and our own scripts find the band edges. Any check in GPAW calls Libxc through a wrapper of our own for LAK and HLE17, and makes some of its PAW files afresh.", "caveats": ["With Tl, Pb or Bi, mTASK's gaps lay 1.0 eV over the measured ones on average in our six tests, partly for want of spin–orbit coupling."]}, "notes": ["With Tl, Pb or Bi, mTASK's gaps lay 1.0 eV over the measured ones on average in our six tests, partly for want of spin–orbit coupling."], "structure": {"cell": {"a": 8.06, "c": 6.859}, "sites": [["Tl", "4a", 0, 0, 0.25], ["In", "4b", 0, 0.5, 0.25], ["Se", "8h", 0.1736, 0.6736, 0]], "relaxed_in": "r²SCAN+rVV10", "starting_structure": "a measured one from the Crystallography Open Database"}, "values": {"band_gap_in_mTASK_in_eV": 1.91, "excess_of_the_least_direct_gap_over_the_band_gap_in_mTASK_in_eV": 0}, "notes_on_the_results": {"notes": ["Band gap in mTASK, by VASP, on the structure that r²SCAN+rVV10 gave: 1.91 eV, direct, at the zone-boundary point k = (1, 0, 0). Here k is in the reciprocal axes of the conventional cell.", "Band gap in r²SCAN+rVV10 itself, by our DFT code in the ground state: 0.92 eV, direct, at the zone-boundary point k = (1, 0, 0)."]}, "run_times": {"this_calculation": ["VASP, mTASK ground state and band-edge search (8 atoms, 5×5×5 k-mesh): 7.1 min on 16 vCPUs (AMD EPYC)."]}}